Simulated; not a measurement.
{"formula": "RbMnCl3", "space_group": "Pm-3m", "property": "phonon spectrum", "method": {"name": "harmonic phonons by finite displacements in r²SCAN+U", "program": "Our DFT code for the forces and phonopy 4.13 for the interpolation, with our own scripts for the force constants and sums", "known_error": "In our tests of r²SCAN, 11 of 136 crystals with a measured structure had an imaginary mode, and in 7 crystals whose lowest mode was at 20i to 73i cm⁻¹, VASP's lay within 9 cm⁻¹ of it."}, "notes": ["The LO–TO splitting is from Born charges and ε∞ found by perturbation theory in our DFT code with PBEsol+U, on the crystal as relaxed in PBEsol+U, with a U of 3.9 eV on Mn, so the longitudinal modes and the highest frequency are less sure than the rest.", "The optical frequencies at Γ are without the shift of the longitudinal modes.", "The zone's boundary is listed only where a wave doubles the cell.", "A negative frequency is an imaginary one.", "The remaining notes are on the crystal's structure and ground state.", "In our tests on five chlorides and bromides, the gap in r²SCAN with a U was up to 1.5 eV too narrow.", "r²SCAN+U can choose the wrong magnetic order, or give one to a crystal that really has none."], "caution": "Some of these results are doubtful; see the notes after them.", "structure": {"cell": {"a": 5.071}, "sites": [["Rb", "1a", 0, 0, 0], ["Mn", "1b", 0.5, 0.5, 0.5], ["Cl", "3c", 0, 0.5, 0.5]], "relaxed_in": "r²SCAN+U (U = 1.7 eV on Mn)", "starting_structure": "a calculated one from the Materials Cloud three-dimensional crystals database, as copied in the data set Massive Atomic Diversity"}, "values": {"has_imaginary_modes": null, "highest_frequency_cm-1": 295, "optical_frequencies_at_gamma_cm-1": [62, 62, 62, 93, 93, 93, 109, 109, 109, 237, 237, 237], "highest_longitudinal_frequency_at_gamma_cm-1": 284, "frequencies_at_zone_boundary_cm-1": {"R": [-9, -9, -9, 56, 56, 56, 143, 143, 143, 158, 158, 184, 184, 184, 295], "M": [8, 50, 57, 57, 91, 104, 104, 104, 104, 148, 159, 186, 186, 230, 275], "X": [49, 49, 62, 62, 71, 98, 104, 104, 107, 107, 116, 192, 234, 234, 248]}, "dispersion_cm-1": {"(ζ, 0, 0)": {"ζ = 0": [0, 0, 0, 62, 62, 68, 93, 93, 93, 109, 109, 152, 237, 237, 284], "ζ = 1/8*": [19, 19, 34, 62, 62, 77, 94, 94, 94, 109, 109, 155, 237, 237, 282], "ζ = 1/4*": [35, 35, 55, 63, 63, 96, 97, 97, 97, 110, 110, 163, 235, 235, 273], "ζ = 3/8*": [45, 45, 63, 63, 67, 97, 101, 101, 108, 108, 112, 179, 234, 234, 259], "ζ = 1/2": [49, 49, 62, 62, 71, 98, 104, 104, 107, 107, 116, 192, 234, 234, 248]}, "(ζ, ζ, 0)": {"ζ = 0": [0, 0, 0, 62, 62, 68, 93, 93, 93, 109, 109, 152, 237, 237, 284], "ζ = 1/8*": [27, 27, 44, 63, 68, 76, 90, 95, 99, 110, 117, 155, 229, 236, 285], "ζ = 1/4": [43, 45, 58, 68, 70, 88, 96, 99, 109, 120, 143, 163, 206, 234, 283], "ζ = 3/8*": [38, 50, 56, 58, 83, 98, 103, 103, 106, 142, 166, 177, 182, 231, 278], "ζ = 1/2": [8, 50, 57, 57, 91, 104, 104, 104, 104, 148, 159, 186, 186, 230, 275]}, "(ζ, ζ, ζ)": {"ζ = 0": [0, 0, 0, 62, 62, 68, 93, 93, 93, 109, 109, 152, 237, 237, 284], "ζ = 1/8*": [31, 31, 51, 68, 68, 78, 87, 100, 100, 118, 118, 155, 228, 228, 288], "ζ = 1/4*": [47, 47, 57, 66, 66, 67, 119, 119, 119, 142, 142, 162, 205, 205, 293], "ζ = 3/8*": [36, 39, 39, 55, 55, 56, 138, 138, 140, 162, 162, 175, 182, 182, 295], "ζ = 1/2": [-9, -9, -9, 56, 56, 56, 143, 143, 143, 158, 158, 184, 184, 184, 295]}}, "density_of_states": {"bin_width_cm-1": 20, "percent_of_modes": [1, 3, 20, 12, 9, 12, 10, 6, 6, 7, 3, 5, 0, 2, 5], "percent_imaginary": "<0.1"}, "mean_frequency_cm-1": null, "zero_point_energy_meV_per_atom": null, "vibrational_entropy_J_per_K_mol_atoms": null, "isochoric_heat_capacity_J_per_K_mol_atoms": null}, "ground_state": {"method": "r²SCAN+U", "program": "our DFT code", "energy_above_hull_meV_per_atom": 0, "magnetic_order": "antiferromagnetic"}, "notes_on_the_results": {"notes": ["The force constants are from frozen waves at 6 distinct wavevectors, on a superlattice that is at least 17 Å across. One more wave was calculated, where the interpolation was imaginary.", "It isn't settled whether any mode is imaginary. The lowest calculated mode is 9i cm⁻¹ at R. That mode's stiffness is within the calculation's noise of zero. It has 100% of its kinetic energy on Cl. Cl moves furthest.", "The sums over the modes don't count as values, since they need every mode to be real, which is in doubt. With every imaginary mode taken as a real one of the same size, the sums over the zone give a mean frequency of 123 cm⁻¹, a zero-point energy of 22.9 meV per atom, and at 298 K an entropy of 42.6 and a heat capacity of 24.0 J/(K·mol of atoms). The lowest gap in the spectrum runs from 237 to 248 cm⁻¹.", "The forces are those of its calculated antiferromagnetic order at 0 K.", "The dispersion's lines are in the reciprocal axes of the conventional cell, and run from Γ up to the wave that doubles the primitive cell. A point with * is interpolated, which is least sure for the lowest branches, and can make a real mode imaginary. At ζ = 0 the longitudinal modes have their shift for that direction. Here the interpolation may well make the lowest modes too soft."]}, "run_times": {"this_property": ["Our DFT code, r²SCAN+U single point, 2 runs (10 atoms, spin-polarised): 14 s (4×4×4 k-mesh) and 18 s (128 k-points) on 4 vCPUs (AMD EPYC).", "Our DFT code, r²SCAN+U single point, 17 runs (spin-polarised): from 8 s (10 atoms, 4×4×4 k-mesh) to 1.9 min (80 atoms, 16 k-points) on 16 vCPUs (AMD EPYC), summing to 8.4 min.", "Our DFT code, PBEsol+U single point, 2 runs (10 atoms, spin-polarised): 7 s (4×4×4 k-mesh) and 9 s (6×6×6 k-mesh) on 4 vCPUs (AMD EPYC).", "Our DFT code, PBEsol+U relaxation (10 atoms, 4×4×4 k-mesh, spin-polarised, 4 steps): 10 s on 4 vCPUs (AMD EPYC).", "Our DFT code, PBEsol+U single point with band energies, 2 runs (10 atoms, 6×6×6 k-mesh, spin-polarised): 10 s (bands at 5 k-points) and 13 s (bands at 20 k-points) on 4 vCPUs (AMD EPYC).", "Our DFT code, PBEsol+U DFPT permittivity and Born charges with their ground state (10 atoms, 4×4×4 k-mesh, 4×4×4 k-mesh for the field's response in a reduced basis, 8×8×8 k-mesh for the sum of the electric susceptibility, spin-polarised): 68 s on 16 vCPUs (AMD EPYC).", "phonopy, phonon spectrum and thermal properties from given force constants (5 atoms): 2 s on 4 vCPUs (AMD EPYC).", "phonopy, phonon density of states from given force constants (5 atoms): 3 s on 4 vCPUs (AMD EPYC).", "phonopy, phonon dispersion from given force constants (5 atoms): 2 s on 4 vCPUs (AMD EPYC).", "Together these used 2.6 vCPU-hours."]}}